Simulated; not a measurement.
{"formula": "LaGaO3", "space_group": "Pnma", "property": "the gap in a hybrid whose exact exchange follows the crystal's screening at every distance", "method": {"name": "a range-separated dielectric-dependent hybrid, starting from the crystal as relaxed in r²SCAN", "program": "dft", "run_in": "DD-RSH-CAM with spin–orbit coupling", "in_general": "DD-RSH-CAM (Chen et al., 2018, Phys. Rev. Materials 2, 073803) has full exact exchange at short range, and at long range a share 1/ε∞, by r²SCAN. Elements beyond Ni bring spin–orbit coupling, except beside some lanthanides. Zero-point motion is omitted. On 37 semiconductors without O or Cu, at measured cells, its mean error was 0.16 eV, and plain HSE06's 0.22. Many oxides' gaps are 0.5 to 1 eV too wide. The DFT code gives the permittivity, the screening and the levels. Our own scripts fit the range, and find the band edges, taking levels between the k-mesh's points from a like hybrid of shorter range."}, "notes": ["The DFT code calculated the crystal as relaxed in r²SCAN, with no atom moved, and made its orbitals self-consistent in the dielectric-dependent hybrid DD-RSH-CAM. Here its share of exact exchange falls from 100% at short range to 21.6% at long range, and the rest is PBE's. The share is half way down when two electrons are 0.32 Å apart."], "values": {"band_gap_by_DD-RSH-CAM_in_eV": 6.48, "excess_of_the_least_direct_gap_over_the_band_gap_by_DD-RSH-CAM_in_eV": 0.06, "electronic_permittivity_by_r²SCAN": 4.63, "inverse_range_of_the_screening_in_Å⁻¹": 1.47}, "structure": {"cell": {"a": 5.501, "b": 7.782, "c": 5.522}, "sites": [["La", "4c", 0.0203, 0.25, 0.4947], ["Ga", "4a", 0, 0, 0], ["O", "4c", -0.0086, 0.25, 0.9307], ["O", "8d", 0.2261, 0.5371, 0.7267]], "relaxed_in": "r²SCAN", "starting_structure": "a measured one from the Crystallography Open Database"}, "notes_on_the_results": {"notes": ["The share at long range is the inverse of the electronic permittivity, which by perturbation theory in r²SCAN is 4.63, the mean of the principal values 4.58, 4.60 and 4.73.", "The inverse range, μ = 1.47 Å⁻¹, is fitted to the screening, as calculated at 998 wavevectors in the random-phase approximation on r²SCAN's bands.", "Band gap in DD-RSH-CAM, with spin–orbit coupling: 6.48 eV, indirect, from the zone-boundary point k = (0.5, 0, 0.5) to Γ. The least direct gap is 6.55 eV, at Γ. Without the coupling the band gap is 6.49 eV. Here k is in the reciprocal axes of the conventional cell."]}, "run_times": {"this_calculation": ["r²SCAN DFPT permittivity and Born charges with their ground state (20 atoms, 36 k-points, 144-point k-mesh for the field's response in a reduced basis): 68 s on 16 vCPUs (AMD EPYC).", "RPA@r²SCAN dielectric matrix at one q-point with its ground state (20 atoms, 2 k-points, 986 empty bands, 150 eV screening cutoff): 28 s on 16 vCPUs (Intel Xeon).", "DD-RSH-CAM single point (20 atoms, 24 k-points): 43 s on 16 vCPUs (AMD EPYC).", "DD-RSH-CAM's screened stand-in single point with band energies (20 atoms, 24 k-points, bands at 5 k-points): 4.6 min on 16 vCPUs (Intel Xeon).", "r²SCAN+SOC single point with band energies (20 atoms, 24 k-points, with a search for the band edges over many further k-points): 4.8 min on 16 vCPUs (AMD EPYC).", "DD-RSH-CAM+SOC single point (20 atoms, 24 k-points): 11 min on 16 vCPUs (AMD EPYC).", "DD-RSH-CAM's screened stand-in+SOC single point with band energies (20 atoms, 24 k-points, bands at 1 k-point): 6.8 min on 32 vCPUs (Intel Xeon).", "Together these used 9.5 vCPU-hours."]}}